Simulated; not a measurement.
{"formula": "La2CuTiS5", "space_group": "Cmc2_1", "property": "Bader charges", "method": {"name": "r²SCAN, with Bader's analysis of the density", "program": "our DFT code", "known_error": "In our tests on over 100 crystals, our DFT code's and VASP's mean charges of an element differed by 0.01 e in the median, and by about 0.3 e at most, in perchlorates, where our DFT code's match a calculation with all the electrons."}, "notes": ["Sites are numbered by element in the order of the structure's list, and are given only where an element's atoms differ by 0.05 e or more.", "A Bader charge is not an oxidation state: in a salt it's usually smaller, and in an alloy it also counts how the atoms share the space.", "Our own script averages the atoms' charges, and gives any maximum of the density on a bond between two like atoms of a non-metal or metalloid to those atoms.", "The remaining notes are on the crystal's structure and ground state.", "r²SCAN can choose the wrong magnetic order, or give one to a crystal that really has none."], "caution": "The crystal's structure or ground state is in some doubt; see the notes after the results.", "values": {"mean_charges_e": {"La": 1.9, "Cu": 0.49, "Ti": 1.67, "S": -1.19}, "charges_of_unlike_sites_e": {"S1": -1.03, "S2": -1.25, "S3": -1.24, "S4": -1.28, "S5": -1.17}, "mean_basin_volumes_Å3": {"La": 20.2, "Cu": 12.4, "Ti": 10.2, "S": 24.5}}, "structure": {"cell": {"a": 3.908, "b": 16.566, "c": 11.48}, "sites": [["La", "4a", 0, 0.1168, 0], ["La", "4a", 0, 0.128, 0.3845], ["Cu", "4a", 0, 0.434, 0.2494], ["Ti", "4a", 0, 0.1914, 0.6823], ["S", "4a", 0, 0.0513, 0.6478], ["S", "4a", 0, 0.2922, 0.036], ["S", "4a", 0, 0.3055, 0.3294], ["S", "4a", 0, 0.3474, 0.6887], ["S", "4a", 0, 0.4983, 0.9208]], "relaxed_in": "r²SCAN", "starting_structure": "a calculated one from the Alexandria database"}, "ground_state": {"method": "r²SCAN", "program": "our DFT code", "energy_above_hull_meV_per_atom": 14, "magnetic_order": "antiferromagnetic"}, "notes_on_the_results": {"notes": ["The remaining notes are on the crystal's structure and ground state.", "Without a U, the gap in r²SCAN of a compound with moments on an open d shell can be several times too narrow."]}, "run_times": {"this_property": ["Our DFT code, r²SCAN single point with Bader charges (36 atoms, 60 k-points, spin-polarised): 3.1 min on 16 vCPUs (AMD EPYC)."]}}